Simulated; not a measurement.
{"formula": "C9H13NO4", "space_group": "Cc", "property": "Bader charges", "method": {"name": "r²SCAN+rVV10, with Bader's analysis of the density", "program": "our DFT code", "known_error": "In our tests on over 100 crystals, our DFT code's and VASP's mean charges of an element differed by 0.01 e in the median, and by about 0.3 e at most, in perchlorates, where our DFT code's match a calculation with all the electrons."}, "notes": ["Sites are numbered by element in the order of the structure's list, and are given only where an element's atoms differ by 0.05 e or more.", "A Bader charge is not an oxidation state: in a salt it's usually smaller, and in an alloy it also counts how the atoms share the space.", "Our own script averages the atoms' charges, and gives any maximum of the density on a bond between two like atoms of a non-metal or metalloid to those atoms.", "The remaining notes are on the crystal's structure and ground state.", "In a crystal of molecules, the gap in r²SCAN+rVV10 was typically 35 to 45% narrower than by G₀W₀ in our tests."], "values": {"mean_charges_e": {"C": 0.32, "H": 0.25, "O": -1.26, "N": -1.17}, "charges_of_unlike_sites_e": {"C1": 0.29, "C2": 0.52, "C3": 0.56, "C4": -0.03, "C5": -0.02, "C6": -0.03, "C7": -0.04, "C8": -0.03, "C9": 1.67, "H1": 0.04, "H2": 0.07, "H3": 0.08, "H4": 0.05, "H5": 0.64, "H6": 0.06, "H7": 0.06, "H8": 0.06, "H9": 0.09, "H10": 0.52, "H11": 0.48, "H12": 0.52, "H13": 0.64, "O1": -1.21, "O2": -1.23, "O3": -1.29, "O4": -1.28}, "mean_basin_volumes_Å3": {"C": 9.4, "H": 4.8, "O": 16.4, "N": 13.2}}, "structure": {"cell": {"a": 20.731, "b": 4.458, "c": 10.875, "beta": 115.71}, "sites": [["C", "4a", 0, -0.0144, 0], ["C", "4a", 0.0286, 0.0201, 0.3936], ["C", "4a", 0.1697, 0.3751, 0.3441], ["C", "4a", 0.1918, 0.4561, 0.481], ["C", "4a", 0.2102, 0.1682, 0.3102], ["C", "4a", 0.2536, 0.3347, 0.5812], ["C", "4a", 0.2717, 0.0481, 0.4116], ["C", "4a", 0.2949, 0.1299, 0.5483], ["C", "4a", 0.3607, 0.0033, 0.156], ["H", "4a", 0.0002, 0.1897, 0.3162], ["H", "4a", 0.007, 0.2347, 0.5477], ["H", "4a", 0.0279, 0.1535, 0.0782], ["H", "4a", 0.0849, 0.0859, 0.4438], ["H", "4a", 0.0824, 0.3948, 0.7819], ["H", "4a", 0.1601, 0.3853, 0.0071], ["H", "4a", 0.1922, 0.1002, 0.2047], ["H", "4a", 0.2702, 0.4002, 0.6866], ["H", "4a", 0.3028, 0.1117, 0.885], ["H", "4a", 0.3963, 0.3916, 0.8616], ["H", "4a", 0.4016, 0.4703, 0.5063], ["H", "4a", 0.4103, 0.2343, 0.3902], ["H", "4a", 0.4751, 0.2141, 0.2537], ["O", "4a", 0.0239, 0.2652, 0.8319], ["O", "4a", 0.1104, 0.4893, 0.2432], ["O", "4a", 0.3775, 0.0655, 0.7795], ["O", "4a", 0.3985, 0.1804, 0.1229], ["N", "4a", 0.422, 0.4457, 0.4363]], "relaxed_in": "r²SCAN+rVV10", "starting_structure": "a measured one from the Crystallography Open Database"}, "ground_state": {"method": "r²SCAN+rVV10", "program": "our DFT code", "energy_above_hull_meV_per_atom": 138, "magnetic_order": "none"}, "notes_on_the_results": {"notes": ["The remaining notes are on the crystal's structure and ground state.", "Its volume ends 5% smaller than in the measured structure from which it began. The calculation leaves out thermal and zero-point expansion."]}, "run_times": {"this_property": ["Our DFT code, r²SCAN+rVV10 single point with Bader charges (54 atoms, 96 k-points): 38 s on 16 vCPUs (Intel Xeon)."]}}